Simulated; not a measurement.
{"film": "Ru", "face": "Ru(10-11)", "precursor": "RuCp2", "co_reactants": ["H2O"], "abbreviations": {"CpH": "cyclopentadiene, C5H6", "Cp": "cyclopentadienyl, C5H5"}, "about": "A calculated cycle of thermal atomic layer deposition (ALD), in growth on one face of the film itself, so it says nothing of nucleation on another material. Its values are calculated, and use a measurement only where they say so. The precursor and the process may never have been tried, and volatility wasn't calculated. * marks an adsorbed species, (g) a gas and (s) a solid. Formulas show which atoms are joined, and no multiple bonds.", "caveat": "In rev-vdW-DF2's tests of this slab with Cl, CO and an adatom, a finer k-mesh than the energies' moved an energy of adsorption by up to 0.02 eV (1.0%), a wider cell (where the site was the same) by 0.008 eV (0.4%), and more held layers by 0.09 eV (4.8%), where the percentages are of those energies' mean size.", "series": ["Thermal ALD on Ru(10-11) with H2O, in which the metal's precursor changes", "Thermal ALD on Ru(10-11) from RuCp2, in which the co-reactant changes", "Thermal ALD from RuCp2 and H2O, in which the film or its face changes"], "conditions": "RuCp2 at 10 Pa for 2 s, then H2O at 100 Pa for 10 s, each followed by 5 s in vacuum.", "method": {"slab": "The slab was cut from the crystal at rev-vdW-DF2's lattice (a = 2.711, c = 4.276 Å), and is 6.5 Å thick, with its lowest 50% of atoms held. In rev-vdW-DF2 its surface energy is 10% above that of the lowest face that was tried, (0001).", "dft": "Plane-wave PAW DFT in our DFT code. Each adsorbed fragment and each step was calculated alone on a slab about 11 to 14 Å wide. Learned potentials proposed poses and paths, and rev-vdW-DF2 gave the structures and the adsorbates' harmonic vibrations. r²SCAN+rVV10, optB88-vdW and RPBE are single points on those. optB88-vdW is close kin to rev-vdW-DF2, so their agreement shows little. RPBE has no dispersion, and can leave a molecule unbound on those structures, which acts as a false barrier to its landing, so its kinetics means little for bulky precursors.", "network": "The steps were listed by rule: the loss of each ligand, the scissions of small fragments, chosen transfers of H and of ligands, and the ways to volatile products. A step outside that list may be faster. A metal complex or silane that any of our cycles doses is taken only in the pose in which it lands, even where a step makes it on the face. Some have a form that is lower by 0.2 to about 2 eV, so such a step can be far too slow. A larger ligand breaks down only by the one or two routes that a rough search with the learned potential PET-MAD found easiest, and takes H in one order. That choice matters: for one Ru precursor, adding other cycles' carbon fragments cut the growth 7 to 600 times, and the precursor's own deposition thousands of times.", "rates": "Harmonic transition-state theory, on the adsorbates' own modes less a saddle's lowest, with those under 50 cm⁻¹ raised to that, and ideal gases with their full entropy. There's no tunnelling, and equivalent paths count once. Diffusion and a molecule's landing in its adsorbed state are assumed to have no barrier. An atom joins or leaves a solid, with no barrier, as a bare adatom. On a flat face a lone one usually lies well above the solid, so the last ligand may leave more easily at a real step or island. A metal atom can also do so with one of the face's O, as at a kink, and in a further run with one halogen. Either can give etching, which may or may not be real. Where DFT's layers of a compound film's own elements, or of Al or Zn, gather into islands, atoms also pass straight between those and the solids, which can speed etching as well as growth, though a step's values are a lone adatom's. Other atoms first have to leave theirs.", "simulation": "Our own mean-field rate equations, with 15 sites a nm² and nothing fitted to measurements, ran from the clean face for up to 100 cycles. Residues can go on building up for thousands, so even a growth that isn't marked as still changing may later fall, or stop. By-products never return, one with a metal, Si or B but no C or H leaves no faster than its vapour pressure in that functional allows (where it isn't also a reactant, and the calculated solids and 100 Pa of O2 can make it up; RPBE's is often many powers of ten above the others', and can give false etching), and the face keeps its structure. In a cycle, residues stay on top and block the face, and a solid that their chemical potentials favour is only noted. The precursor was also run by itself, on the steps that all its cycles on this face share, and once more with its metal's carbides, nitrides, oxides and phosphides free to grow and one atomic layer of the film within reach. Any carbon of its own can also become graphite, with no barrier, in a third such run, and in no other. In those three its own O, and its N except on a nitride, are crowded as its other fragments are. No other solid has a surface of its own, so the model can miss the growth of an oxide that ends a real window. The cycles ended sooner only where they repeated exactly, or were very slow to integrate. Any others are marked as still changing if their deposit varied by over 5% plus 0.005 atoms a nm² in the last 30, unless they swing. A swing's mean can depend on the time steps. Bare foreign adatoms that are under 1e-20 a site name no solid, unless the face also holds islands of them, or bare carbon chains.", "crowding": "A fragment's binding weakens as in DFT's layers of it, or of one with the same two or more atoms other than H, and steeply beyond the densest, which a small cell can make too sharp for a large ligand. Any other, and NH3, is raised by the layer's spreading pressure times its van der Waals footprint, and if it's volatile by at most its binding. Any attraction in DFT's layers is left out, unless single atoms gather into islands. A gas with a calculated vapour pressure counts as volatile above 1e-4 Pa, a sharp switch that can itself start or stop the growth. Only this cycle's own layers lend their curves, so another cycle on this face may crowd the same fragment differently. A molecule that may lie on top of the layer takes almost no room, so one that evaporates slowly can pile up past a layer. A metal complex's saddle is raised as its reactants are, and any other by the mean of its two sides. There are no hydrogen bonds between unlike species, so NH3 and H2O are hindered too much. In 5678 of our rev-vdW-DF2 calculations of a fragment or a saddle in a layer of another, made after this rule was chosen, the mean rise was 0.52 eV, and 0.80 eV by this rule, whose mean error was 0.50 eV (77% of the rises' mean size). 40% of those layers were of O, CO, Cl or F, and 75% on pure metals. A full layer can jam, since a step's products need their whole size in it, which can give a false lack of growth. Growth can be very sensitive to those sizes: making one residue 7% smaller cut one cycle's a hundredfold, and giving fragments that differ only in H their own sizes, in place of one, moved some onsets by over 200 K, in several functionals alike. The model also assumes that H crowds only H, that bare metal atoms crowd only each other, that a co-reactant's own O, N, halogen, Si, B, Al or Zn species crowd only each other (but for O beside a halide or oxide precursor), and that all the rest crowd each other. In DFT's layers those groups do crowd each other. The assumption stands in for a real layer's defects and for reactions on top of it, so the groups' amounts can add up to more than a real face holds. One further run has a single group. Where a layer was calculated in two cells, and its lone fragment binds more strongly in the wider one than in the narrower, that gain is left out, as is any smaller repulsion."}, "checks_against_measurements": ["This model missed our pass mark against published processes (70% of each outcome right, and temperatures within 50 K, better than guessing their median and 75% in order). So did an earlier version, whose cases guided its changes. It ran at its own doses, on flat faces, and is fitted to no case, but wasn't built blind to any. Growth counted, self-limited or not, at any temperature that the paper tried, unless one foreign solid stayed favoured. The figures are rev-vdW-DF2's. Its new cases are too few for a pass. Of 6 processes that grew the metal, it grew it in 3, but all of those are just old cases with one more dose. In 6 that grew an oxide or a nitride, it grew no metal, but nothing else either. For 7 precursors, its temperatures of decomposition were a mean 219 K from the published ones (42% of the absolute temperature; +162 K with its sign), or 120 K (23%; +40 K) if their carbon can become graphite, against 85 K for guessing their median. Many of the published ones are only upper bounds, and one is disputed. On the old cases, which are no test of the changes, it grew the metal in 19 of the 24 that did (RPBE in 4, and rev-vdW-DF2 in 2 if every adsorbate crowds every other), and wrongly in 3 of the 11 that didn't. It was off by 78 K (16%; +58 K) in 18 lowest reported temperatures of growth, against 47 K for guessing, and by 267 K (50%; +255 K) in 8 of decomposition, or 126 K (24%; +37 K) with graphite, against 86 K. Temperatures outside 50 to 650 °C count as those ends, and without graphite 9 of the 15 precursors didn't decompose below 650 °C. Most of the processes that grew the metal burn the ligands of Ru, Rh or Ir, and none confirms the model's growth from a chloride, or of a silicide or an aluminide.", "The model also missed our pass mark on published processes for Co, Cu, Ni, Pt, W and four nitrides, with no silicide or aluminide among them. They were listed beforehand, but the model was then changed after runs on closely related cycles, and a few weren't calculated. In rev-vdW-DF2 it grew the metal in 13 of 15 that did (7 if every adsorbate crowds every other, and 4 in RPBE), though two of those were only a Cu precursor's own decomposition. The count stayed at 13 until more of nitrogen's steps were added, which made it 14, but that came after these results had been seen, so the gain is no test. It grew the metal in just 2 of 12 more that had been set aside as poorer tests. It grew a conducting nitride in 2 of 10 that did, and only from 450 °C. Of 28 that gave an oxide, another nitride or nothing, it wrongly grew the conductor in 11 (4 with that crowding), and nothing in 14. With O₂ or O₃ as the only co-reactant, all 12 processes of Co, Cu, Ni and W really gave oxides, but it gave the metal in 7. It was off by a mean 122 K (23% of the absolute temperature; +89 K with its sign) in 11 lowest reported temperatures of growth, most of all on the nitrides, against 79 K for guessing their median. In 11 temperatures of decomposition, many only bounds and none on Cu or Ni, it was off by 264 K (51%; +264 K), or 135 K (26%; +84 K) with graphite, against 66 K. Those figures count as 650 °C the 2 that didn't grow below that, and the 7 that didn't decompose (1 with graphite).", "Against the tabulated enthalpies of 26 whole reactions of 12 precursors (halides, carbonyls and RuO₄), for each molecule of precursor, the mean absolute error was 1.57 eV (47% of the mean size) in rev-vdW-DF2, 1.59 (47%) in r²SCAN+rVV10, 1.94 (57%) in optB88-vdW and 1.76 (52%) in RPBE. Every one was too far uphill in every method, so the methods' spread doesn't show this error. VASP repeated three of them in all but RPBE, and was a further 0.05 to 0.36 eV uphill (2% to 13% of the error). In rev-vdW-DF2, 93 differences between them of over 0.3 eV (5.1 on average) were 15% off, and 95% had the right sign. So rev-vdW-DF2 missed our pass mark (0.5 eV and 15%). For 3 that burn two precursors' ligands, the mean absolute error was 5.53 eV (8.9% of the mean size) in rev-vdW-DF2, 4.46 (7.1%) in r²SCAN+rVV10, 5.67 (9.1%) in optB88-vdW and 4.88 (7.8%) in RPBE. So rev-vdW-DF2 missed our pass mark (the same).", "Against 15 barriers of small molecules on Ru, Rh, Ir and NiAl, derived from measurements (three are those of functionals that match molecular beams, one of them RPBE), the mean absolute error was 0.41 eV (46% of the mean size) in rev-vdW-DF2, 0.50 (55%) in r²SCAN+rVV10, 0.35 (39%) in optB88-vdW and 0.16 (18%) in RPBE. On average rev-vdW-DF2 put the 7 from the gas 0.56 eV (77%) too low, the 5 splittings on the surface 0.29 eV (31%) too low and the 3 recombinations 0.28 eV (22%) too high. In rev-vdW-DF2, 29 differences between them of over 0.2 eV (0.87 on average) were 58% off, and 86% had the right sign. So rev-vdW-DF2 missed our pass mark (0.2 eV and 25%, with differences under 50% off and 85% right in sign). RPBE met it. Trends between faces are barely tested. No measured case had a halogen, a precursor or a large ligand, or was on Mo or a silicide.", "Against 9 binding energies of H, O and small molecules on Ru, Rh and Ir, derived from measurements, the mean absolute error was 0.33 eV (29% of the mean size) in rev-vdW-DF2, 0.49 (43%) in r²SCAN+rVV10, 0.33 (29%) in optB88-vdW and 0.29 (25%) in RPBE. In rev-vdW-DF2, all of them were too strong. RPBE's error is mostly that of NH₃ and two alkanes, which it binds too weakly or not at all. In rev-vdW-DF2, 7 differences between them of over 0.2 eV (0.61 on average) were 25% off, and 100% had the right sign. So rev-vdW-DF2 missed our pass mark (0.2 eV and 25%, with differences under 50% off and 85% right in sign). Trends between faces are barely tested. No measured case had a halogen, a precursor or a large ligand, or was on Mo or a compound."], "this_network": {"fragments": 65, "steps": {"with a saddle": 88, "with no saddle on their lowest proposed path": 1, "with an estimated top": 3}, "layers": 12}, "how_steps_are_given": "Each functional's list is the reaction energy and the barrier (electronic, in eV), and log10 of the rate constant per second at 200, 300 and 400 °C. All are for the bare face, and count from reactants that lie apart, so crowding changes them. A rate is the constant times each reactant's coverage, and a landing's is for one site at its dose's pressure. The bonds and the prefactor are rev-vdW-DF2's, and the prefactor goes with the electronic barrier at 300 °C. The lists of fastest steps rank only scissions, chosen transfers and desorption, and not additions or most other reverse steps, which may be faster.", "cycle": {"simulation": "rev-vdW-DF2's at 350 °C", "outcome": "self-limited growth", "its last cycle's balance for each Ru atom, to two figures, without traces but with side reactions, which an endless supply of gas can make huge": "RuCp2(g) + 18 H2O(g) → Ru(s) + 8.4 CO2(g) + 1.6 CO(g) + 23 H2(g)", "route": "One closed route along that cycle's net flows, for one unit of Ru. Others run beside it, so its net reaction needn't be the balance.", "net": {"reaction": "RuCp2(g) + 20 H2O(g) → Ru(s) + 10 CO2(g) + 25 H2(g)", "electronic energy, and free energy at 200, 300 and 400 °C with each gas at 1 bar, in eV": {"rev-vdW-DF2": [7.89, -3.47, -4.93, -6.47], "r²SCAN+rVV10": [9.91, -1.44, -2.91, -4.44], "optB88-vdW": [6.76, -4.59, -6.06, -7.59], "RPBE": [7.22, -4.14, -5.6, -7.14]}, "agreement": "The functionals agree on the sign at 300 °C, where they differ by up to 3.15 eV, or 65% of its mean size.", "by_other_methods": {"about": "Enthalpy at 298 K, partly from measurement. The gases and the solid's free atoms are in each method, in Gaussians, with rev-vdW-DF2's vibrations. The atoms condense by their elements' measured enthalpies of sublimation (CRC Handbook, 2000), and a compound forms from its elements in rev-vdW-DF2. It has no spin–orbit coupling, whose lowering of a heavy atom would put deposition further downhill. No rate or simulation uses it. Against the tabulated enthalpies of 12 reductions of gaseous halides and oxides by H₂, the mean absolute error was 0.46 eV (20% of the mean size) in ωB97M-V, 0.55 (23%) in ωB97M(2) and 0.35 (15%) in CCSD(T). So ωB97M-V missed our pass mark (0.5 eV and 15%). On the 26 reactions by which the slabs' methods were checked, the mean absolute error was 0.72 eV (21% of the mean size) in ωB97M-V, 0.85 (25%) in ωB97M(2) and 0.32 (9.4%) in CCSD(T). On the 3 that burn ligands, the mean absolute error was 1.68 eV (2.7% of the mean size) in ωB97M-V, 1.68 (2.7%) in ωB97M(2) and 0.32 (2.1%) in CCSD(T) (on the 1 that gave a value). No scored case had Rh or Ir.", "enthalpy_at_25_°C_eV": {"CCSD(T)": 7.63, "ωB97M-V": 7.31, "ωB97M(2)": 7.22}}}, "doses": [{"dose": "RuCp2", "sum": "RuCp2(g) → Ru(s) + 2 CCHCHC* + 3 H2(g) + 2 C*", "steps": [{"step": "RuCp2(g) → RuCp2*", "rev-vdW-DF2": [-1.32, 0.0, 3.7, 3.7, 3.6], "r²SCAN+rVV10": [-1.63, 0.0, 3.7, 3.7, 3.6], "optB88-vdW": [-1.25, 0.0, 3.7, 3.7, 3.6], "RPBE": [0.31, 0.31, -3.1, -2.4, -1.9]}, {"step": "RuCp2* → Ru(cyclo[CCHCHCHCH])(Cp)* + H*", "rev-vdW-DF2": [-3.0, 0.38, 10.4, 10.9, 11.2], "r²SCAN+rVV10": [-3.18, 0.38, 10.5, 10.9, 11.2], "optB88-vdW": [-2.92, 0.46, 9.6, 10.2, 10.6], "RPBE": [-2.24, 0.53, 8.9, 9.6, 10.1], "bonds_at_the_saddle": "C–H 1.55 Å", "log10_prefactor": 14.2}, {"step": "Ru(cyclo[CCHCHCHCH])(Cp)* → Ru(Cp)* + cyclo[CCHCHCHCH]*", "rev-vdW-DF2": [-0.05, 0.61, 7.0, 8.0, 8.7], "r²SCAN+rVV10": [-0.06, 0.65, 6.6, 7.7, 8.4], "optB88-vdW": [-0.01, 0.65, 6.5, 7.6, 8.4], "RPBE": [-0.11, 0.68, 6.2, 7.4, 8.2], "bonds_at_the_saddle": "Ru–C 2.63 Å", "log10_prefactor": 13.3}, {"step": "Ru(Cp)* → Ru* + (Cp)*", "note": "Its top is the highest of several saddles.", "rev-vdW-DF2": [-0.21, 4.6, 5.9, 6.8], "r²SCAN+rVV10": [-0.23, 4.7, 5.9, 6.8], "optB88-vdW": [-0.03, 0.83, 3.7, 5.1, 6.1], "RPBE": [0.5, 1.37, -2.0, 0.4, 2.1], "bonds_at_the_saddle": "Ru–C 2.92 Å", "log10_prefactor": 12.4}, {"step": "(Cp)* → cyclo[CCHCHCHCH]* + H*", "rev-vdW-DF2": [0.01, 0.65, 7.5, 8.5, 9.2], "r²SCAN+rVV10": [-0.04, 0.68, 7.2, 8.2, 9.0], "optB88-vdW": [0.06, 0.69, 7.1, 8.1, 8.9], "RPBE": [0.04, 0.68, 7.2, 8.2, 9.0], "bonds_at_the_saddle": "C–H 1.65 Å", "log10_prefactor": 14.2}, {"step": "cyclo[CCHCHCHCH]* → CHCHCHCCH*", "times": "2", "rev-vdW-DF2": [-0.46, 0.46, 8.4, 9.3, 9.8], "r²SCAN+rVV10": [-0.54, 0.48, 8.2, 9.1, 9.7], "optB88-vdW": [-0.4, 0.49, 8.1, 9.0, 9.6], "RPBE": [-0.42, 0.47, 8.4, 9.2, 9.8], "bonds_at_the_saddle": "C–C 1.89 Å", "log10_prefactor": 13.3}, {"step": "CHCHCHCCH* → CHCCHCHC* + H*", "times": "2", "rev-vdW-DF2": [-0.4, 0.37, 10.4, 10.9, 11.3], "r²SCAN+rVV10": [-0.46, 0.38, 10.2, 10.8, 11.2], "optB88-vdW": [-0.36, 0.38, 10.2, 10.8, 11.2], "RPBE": [-0.41, 0.36, 10.4, 11.0, 11.4], "bonds_at_the_saddle": "C–H 1.61 Å", "log10_prefactor": 14.2}, {"step": "CHCCHCHC* → CCHCHC* + CH*", "times": "2", "rev-vdW-DF2": [-1.01, 0.57, 7.2, 8.2, 9.0], "r²SCAN+rVV10": [-1.15, 0.56, 7.3, 8.3, 9.0], "optB88-vdW": [-0.9, 0.65, 6.3, 7.5, 8.3], "RPBE": [-0.92, 0.62, 6.7, 7.8, 8.5], "bonds_at_the_saddle": "C–C 1.89 Å", "log10_prefactor": 13.2}, {"step": "CH* → C* + H*", "times": "2", "rev-vdW-DF2": [-0.12, 0.9, 5.1, 6.6, 7.6], "r²SCAN+rVV10": [-0.23, 0.88, 5.3, 6.8, 7.8], "optB88-vdW": [-0.03, 1.01, 4.0, 5.7, 6.8], "RPBE": [-0.03, 0.97, 4.4, 6.0, 7.1], "bonds_at_the_saddle": "C–H 1.47 Å", "log10_prefactor": 14.5}, {"step": "2 H* → H2*, with no saddle by assumption", "times": "3", "note": "Many starts of H2* fell apart as they relaxed on the learned potential PET-MAD, so the simulation lets it split and rejoin with no saddle, beside any path that has one. DFT didn't test that.", "reaction_energy_eV": {"rev-vdW-DF2": 0.81, "r²SCAN+rVV10": 0.92}}, {"step": "H2* → H2(g)", "times": "3", "rev-vdW-DF2": [0.53, 0.53, 9.0, 9.9, 10.5], "r²SCAN+rVV10": [0.68, 0.68, 7.4, 8.6, 9.4], "optB88-vdW": [0.47, 0.47, 9.6, 10.4, 10.9], "RPBE": [0.32, 0.32, 11.3, 11.8, 12.1], "log10_prefactor": 14.6}, {"step": "Ru* → Ru(s)", "reaction_energy_eV": {"rev-vdW-DF2": -0.82, "r²SCAN+rVV10": -0.86, "optB88-vdW": -0.75, "RPBE": -0.7}}]}, {"dose": "H2O", "sum": "2 CCHCHC* + 20 H2O(g) + 2 C* → 10 CO2(g) + 22 H2(g)", "steps": [{"step": "CCHCHC* → 2 CHC*", "times": "2", "rev-vdW-DF2": [0.2, 1.47, -1.1, 1.5, 3.4], "r²SCAN+rVV10": [0.11, 1.52, -1.6, 1.1, 3.0], "optB88-vdW": [0.28, 1.5, -1.4, 1.2, 3.1], "RPBE": [0.21, 1.53, -1.7, 1.0, 2.9], "bonds_at_the_saddle": "C–C 2.02 Å", "log10_prefactor": 14.5}, {"step": "H2O(g) → H2O*", "times": "20", "rev-vdW-DF2": [-0.65, 0.0, 5.3, 5.2, 5.2], "r²SCAN+rVV10": [-0.78, 0.0, 5.3, 5.2, 5.2], "optB88-vdW": [-0.66, 0.0, 5.3, 5.2, 5.2], "RPBE": [-0.26, 0.0, 5.3, 5.2, 5.1]}, {"step": "CHC* → CH* + C*", "times": "4", "rev-vdW-DF2": [-1.05, 0.52, 7.7, 8.6, 9.2], "r²SCAN+rVV10": [-1.2, 0.52, 7.7, 8.6, 9.2], "optB88-vdW": [-0.97, 0.58, 7.0, 8.1, 8.8], "RPBE": [-0.96, 0.55, 7.3, 8.3, 9.0], "bonds_at_the_saddle": "C–C 1.92 Å", "log10_prefactor": 13.2}, {"step": "CH* → C* + H*", "times": "4", "values": "as above"}, {"step": "2 H* → H2*, with no saddle by assumption", "times": "22", "values": "as above"}, {"step": "H2* → H2(g)", "times": "22", "values": "as above"}, {"step": "CO2* → CO2(g)", "times": "10", "rev-vdW-DF2": [0.86, 0.86, 7.4, 9.0, 10.1], "r²SCAN+rVV10": [1.14, 1.14, 4.4, 6.5, 8.0], "optB88-vdW": [0.79, 0.79, 8.1, 9.6, 10.6], "RPBE": [-0.15, 0.0, 13.0, 13.1, 13.1], "log10_prefactor": 16.5}, {"step": "H2O* + O* → 2 OH*", "times": "20", "rev-vdW-DF2": [-0.23, 0.38, 8.0, 8.6, 9.0], "r²SCAN+rVV10": [-0.36, 0.35, 8.3, 8.8, 9.2], "optB88-vdW": [-0.21, 0.35, 8.3, 8.8, 9.2], "RPBE": [0.07, 0.53, 6.4, 7.3, 7.9], "bonds_at_the_saddle": "O–H 1.05 Å, H–O 1.48 Å", "log10_prefactor": 11.9}, {"step": "OH* → H* + O*", "times": "40", "rev-vdW-DF2": [-0.59, 0.73, 6.9, 7.9, 8.7], "r²SCAN+rVV10": [-0.61, 0.83, 5.9, 7.1, 8.0], "optB88-vdW": [-0.55, 0.77, 6.4, 7.6, 8.4], "RPBE": [-0.6, 6.8, 7.8, 8.6], "bonds_at_the_saddle": "O–H 1.35 Å", "log10_prefactor": 14.4}, {"step": "C* + O* → CO*", "times": "10", "rev-vdW-DF2": [0.78, 2.29, -10.9, -6.7, -3.7], "r²SCAN+rVV10": [0.95, 2.45, -12.6, -8.1, -4.9], "optB88-vdW": [0.69, 2.28, -10.8, -6.6, -3.6], "RPBE": [0.52, 2.25, -10.5, -6.4, -3.4], "bonds_at_the_saddle": "C–O 1.76 Å", "log10_prefactor": 13.4}, {"step": "CO* + O* → CO2*", "times": "10", "rev-vdW-DF2": [1.28, 1.52, -3.3, -0.5, 1.5], "r²SCAN+rVV10": [1.24, 1.58, -4.0, -1.0, 1.0], "optB88-vdW": [1.27, 1.46, -2.7, 0.1, 2.0], "RPBE": [1.4, 1.51, -3.2, -0.4, 1.6], "bonds_at_the_saddle": "C–O 1.68 Å", "log10_prefactor": 12.9}]}]}, "competing_reactions": {"fastest_steps_of_each_reactant_and_ligand": {"RuCp2*": [{"step": "RuCp2* → Ru(cyclo[CCHCHCHCH])(Cp)* + H*", "values": "as above"}, {"step": "RuCp2* → RuCp2(g)", "rev-vdW-DF2": [1.32, 1.32, 2.4, 4.8, 6.4], "r²SCAN+rVV10": [1.63, 1.63, -0.9, 2.1, 4.1], "optB88-vdW": [1.25, 1.25, 3.2, 5.4, 7.0], "RPBE": [-0.31, 0.0, 13.0, 13.1, 13.1], "log10_prefactor": 16.4}, {"step": "RuCp2* → Ru(Cp)* + (Cp)*", "rev-vdW-DF2": [-3.06, 1.25, 0.1, 2.3, 3.9], "r²SCAN+rVV10": [-3.21, 1.27, -0.1, 2.1, 3.7], "optB88-vdW": [-2.98, 1.22, 0.4, 2.5, 4.1], "RPBE": [-2.39, 1.23, 0.3, 2.5, 4.0], "bonds_at_the_saddle": "Ru–C 2.27 Å", "log10_prefactor": 13.3}], "H2O*": [{"step": "H2O* → H2O(g)", "rev-vdW-DF2": [0.65, 0.65, 8.6, 9.6, 10.3], "r²SCAN+rVV10": [0.78, 0.78, 7.3, 8.5, 9.4], "optB88-vdW": [0.66, 0.66, 8.5, 9.6, 10.2], "RPBE": [0.26, 0.26, 12.8, 13.1, 13.1], "log10_prefactor": 15.4}, {"step": "H2O* + O* → 2 OH*", "values": "as above"}, {"step": "H2O* → OH* + H*", "rev-vdW-DF2": [-0.82, 0.63, 7.2, 8.0, 8.6], "r²SCAN+rVV10": [-0.97, 0.66, 6.9, 7.8, 8.4], "optB88-vdW": [-0.76, 0.68, 6.7, 7.6, 8.3], "RPBE": [-0.52, 0.87, 4.7, 5.9, 6.8], "bonds_at_the_saddle": "O–H 1.27 Å", "log10_prefactor": 13.6}], "(Cp)*": [{"step": "(Cp)* → cyclo[CCHCHCHCH]* + H*", "values": "as above"}, {"step": "(Cp)* → CHCHCHCHCH*", "rev-vdW-DF2": [-0.06, 0.56, 7.4, 8.4, 9.1], "r²SCAN+rVV10": [-0.18, 0.58, 7.2, 8.2, 8.9], "optB88-vdW": [0.01, 0.6, 7.0, 8.1, 8.8], "RPBE": [-0.07, 0.58, 7.2, 8.2, 9.0], "bonds_at_the_saddle": "C–C 1.94 Å", "log10_prefactor": 13.3}]}, "the_precursor_alone": {"about": "One dose and purge of the precursor on the clean face at 400 °C, in rev-vdW-DF2's simulation.", "gases_given_off_less_taken_up_per_nm2": {"H2(g)": 4.5, "RuCp2(g)": -1.8}, "left_on_each_nm2": {"CCHCHC*": 4.4, "C2*": 0.072}, "one_of_its_routes": "RuCp2(g) → Ru(s) + 5/2 CCHCHC* + 5/2 H2(g)", "steps": [{"step": "RuCp2(g) → RuCp2*", "values": "as above"}, {"step": "RuCp2* → Ru(cyclo[CCHCHCHCH])(Cp)* + H*", "values": "as above"}, {"step": "Ru(cyclo[CCHCHCHCH])(Cp)* → Ru(Cp)* + cyclo[CCHCHCHCH]*", "values": "as above"}, {"step": "Ru(Cp)* → Ru* + (Cp)*", "values": "as above"}, {"step": "(Cp)* → cyclo[CCHCHCHCH]* + H*", "values": "as above"}, {"step": "cyclo[CCHCHCHCH]* → CHCHCHCCH*", "times": "2", "values": "as above"}, {"step": "CHCHCHCCH* → CHCCHCHC* + H*", "times": "2", "values": "as above"}, {"step": "CHCCHCHC* → CCHCHC* + CH*", "times": "2", "values": "as above"}, {"step": "CH* → C* + H*", "values": "as above"}, {"step": "CH* + C* → CHC*", "rev-vdW-DF2": [1.05, 1.58, -3.8, -0.8, 1.3], "r²SCAN+rVV10": [1.2, 1.72, -5.2, -2.0, 0.2], "optB88-vdW": [0.97, 1.55, -3.5, -0.6, 1.4], "RPBE": [0.96, 1.52, -3.1, -0.3, 1.7], "bonds_at_the_saddle": "C–C 1.92 Å", "log10_prefactor": 13.1}, {"step": "2 CHC* → CCHCHC*", "times": "1/2", "rev-vdW-DF2": [-0.2, 1.27, -0.8, 1.6, 3.3], "r²SCAN+rVV10": [-0.11, 1.41, -2.3, 0.4, 2.2], "optB88-vdW": [-0.28, 1.22, -0.3, 2.0, 3.6], "RPBE": [-0.21, 1.32, -1.3, 1.1, 2.9], "bonds_at_the_saddle": "C–C 2.02 Å", "log10_prefactor": 12.8}, {"step": "2 H* → H2*, with no saddle by assumption", "times": "5/2", "values": "as above"}, {"step": "H2* → H2(g)", "times": "5/2", "values": "as above"}, {"step": "Ru* → Ru(s)", "values": "as above"}]}, "by_thermodynamics": {"about": "Each reactant's most favourable overall reaction by itself or with the film, whatever its rate, among the calculated solids and this network's gases, by rev-vdW-DF2's free energy at 300 °C.", "RuCp2": {"reaction": "RuCp2(g) → Ru(s) + 15/2 C(s) + 5/2 CH4(g)", "electronic energy, and free energy at 200, 300 and 400 °C with each gas at 1 bar, in eV": {"rev-vdW-DF2": [-4.56, -5.42, -5.58, -5.74], "r²SCAN+rVV10": [-4.64, -5.5, -5.66, -5.82], "optB88-vdW": [-4.73, -5.59, -5.76, -5.91], "RPBE": [-3.37, -4.23, -4.39, -4.54]}, "agreement": "The functionals agree on the sign at 300 °C, where they differ by up to 1.37 eV, or 26% of its mean size."}, "H2O": "none"}, "decomposition_in_the_gas": {"method": "Single points in Gaussian bases in our DFT code, on PBE0-D3(BJ) structures, for the single steps that a search with the learned potential OrbMol-v2 found likeliest. Saddles have transition-state theory's rates, and bonds that break without one a ceiling, from rejoining at every collision. The rates are for 10 Pa of the vapour in 100 Pa of N2, and are forward ones alone, so less is lost where the products rejoin. Surfaces, chains and routes of several steps aren't counted, and can be far faster. Against 5 measured rates of silanes' and aluminium alkyls' eliminations at high pressure, the rates were off by a mean factor of 18.1 in ωB97M-V, 19.8 in PBE0-D3(BJ) and 86.0 in r²SCAN-D4. As free-energy barriers, in ωB97M-V, 8 differences between them of over 0.2 eV (0.68 on average) were 29% off, and 100% had the right sign. So ωB97M-V missed our pass mark (tenfold, with differences under 50% off and 85% right in sign). No transition metal's rate was checked, nor the slowing at low pressure. These rates aren't in the simulation.", "RuCp2": {"fastest_at_400_°C": "RuCp2 → Ru(cyclo[CCHCHCHCH])Cp + H", "log10 of a ceiling on the calculated channels' forward rate per second at 200, 300 and 400 °C": {"ωB97M-V": [-35.8, -26.4, -19.7], "PBE0-D3(BJ)": [-33.4, -24.4, -18.0], "r²SCAN-D4": [-32.1, -23.3, -17.1], "ωB97M(2)": [-35.1, -25.8, -19.2], "CCSD(T)": [-34.8, -25.5, -19.0]}}, "H2O": {"fastest_at_400_°C": "H2O → OH + H", "log10 of a ceiling on the calculated channels' forward rate per second at 200, 300 and 400 °C": {"ωB97M-V": [-45.4, -36.0, -29.4], "PBE0-D3(BJ)": [-44.1, -35.0, -28.5], "r²SCAN-D4": [-44.1, -34.9, -28.5], "ωB97M(2)": [-45.7, -36.3, -29.6], "CCSD(T)": [-45.7, -36.3, -29.6]}}}}, "simulated_growth": {"about": "Simulated every 25 °C. Growth is the metal's atoms a nm² in the last cycle, and counts from 0.15. It's unlimited, as in chemical vapour deposition, if it's over 30 or if a dose of the precursor by itself still deposits over a quarter as much after 200 to 1,900 s of it, on the shared steps, which lack any traps or routes that this cycle's add. That deposit may then still be changing, by tenfold or more. What one reactant deposits otherwise is named at about that share, and etching is a net loss of the metal. Such rates assume an endless supply of gas. Self-limited growth needn't be saturated, since the cycle may clear the residues that stop a reactant by itself. A window is where growth is self-limited, the metal's share of the deposit is within 9 at.% of the film's, the precursor doesn't go on depositing with its residues, and no foreign solid is named. One is named only if it's favoured at the end of every dose (in unlimited growth, of the precursor's), among the elements and the incomplete set of compounds, nearly all binary, that were calculated. The face also has to hold over one atom a nm² of each of its foreign elements, even if only in whole ligands, so a solid may be favoured within a window too. Of several, the one that gains most for each of its atoms is named, though another may be more stable. All four functionals put every checked deposition from a halide, a carbonyl or RuO4 too far uphill, by about half of its enthalpy's mean size, so a lack of growth, or etching, may be false even where they agree.", "doubt": "The precursor's carbon has no sink in the model's main runs, so any that stays shuts the face, and limits the growth by assumption. A lack of deposition by the precursor alone, or a window's upper end, is therefore no sign that it's stable. In the other limit, if its carbon can also become graphite with no barrier, which may be too easy, the precursor alone first goes on depositing at 325 °C in rev-vdW-DF2. Only bare C atoms and chains become graphite, so any other fragments can jam the face, and delay that by over 100 K. Whether rev-vdW-DF2 has a window rests on which adsorbates are assumed to crowd each other.", "rev-vdW-DF2": {"outcomes": {"50 to 275 °C": "no growth of Ru, with solid C favoured", "300 to 650 °C": "self-limited growth"}, "°C": [100, 150, 200, 250, 300, 350, 400], "Ru in a cycle": [0, 0, 0, 0, 1.0, 2.0, 2.5], "Ru from the precursor alone, with no sink for its carbon": [0, 0, 0, 0, 0, 0, 0], "Ru from the precursor alone, if its residues can form solids, and its carbon graphite, with no barrier": [0, 0, 0, 0, 0.011, 2.7, 3.6], "C left in broken ligands by its first dose": [16, 17, 17, 18, 18, 18, 18], "at_275_°C_where_the_cycles_give_no_growth": {"left_on_each_nm2": {"O*": 11, "CCHCHC*": 4.4}, "most_limiting_step": "CCHCHC* → 2 CHC*, in the dose and purge of H2O. Its barrier on the bare face is 1.47 eV. Made ten times faster both ways, it raises the growth a few cycles later from 0.0042 to 0.39, the most of 28 tried that pile up no residue. Over the last 20 of 200 more cycles the mean growth is 0.39 with that haste, and 0.0042 without."}}, "r²SCAN+rVV10": {"outcomes": {"50 to 300 °C": "no growth of Ru, with solid C favoured", "325 to 650 °C": "self-limited growth"}, "°C": [100, 150, 200, 250, 300, 350, 400], "Ru in a cycle": [0, 0, 0, 0, 0, 1.9, 2.2], "Ru from the precursor alone, with no sink for its carbon": [0, 0, 0, 0, 0, 0, 0], "Ru from the precursor alone, if its residues can form solids, and its carbon graphite, with no barrier": [0, 0, 0, 0, 0, 0.19, 2.9], "C left in broken ligands by its first dose": [16, 17, 17, 17, 18, 18, 18], "at_300_°C_where_the_cycles_give_no_growth": {"left_on_each_nm2": {"O*": 11, "CCHCHC*": 4.5}, "most_limiting_step": "CCHCHC* → 2 CHC*, in the dose and purge of H2O. Its barrier on the bare face is 1.52 eV. Made ten times faster both ways, it raises the growth a few cycles later from 0.0021 to 0.55, the most of 28 tried that pile up no residue. Over the last 20 of 200 more cycles the mean growth is 0.55 with that haste, and 0.0021 without."}}, "optB88-vdW": {"outcomes": {"50 to 275 °C": "no growth of Ru, with solid C favoured", "300 to 650 °C": "self-limited growth"}, "°C": [100, 150, 200, 250, 300, 350, 400], "Ru in a cycle": [0, 0, 0, 0, 0.68, 2.1, 2.5], "Ru from the precursor alone, with no sink for its carbon": [0, 0, 0, 0, 0, 0, 0], "Ru from the precursor alone, if its residues can form solids, and its carbon graphite, with no barrier": [0, 0, 0, 0, 0, 2.7, 5.4], "C left in broken ligands by its first dose": [16, 16, 18, 18, 18, 18, 18], "at_275_°C_where_the_cycles_give_no_growth": {"left_on_each_nm2": {"O*": 12, "CCHCHC*": 4.5}, "most_limiting_step": "CCHCHC* → 2 CHC*, in the dose and purge of H2O. Its barrier on the bare face is 1.50 eV. Made ten times faster both ways, it raises the growth a few cycles later from 0.0016 to 0.0029, the most of 28 tried that pile up no residue. Over the last 20 of 200 more cycles the mean growth is 0.0029 with that haste, and 0.0016 without."}}, "RPBE": {"outcomes": {"50 to 650 °C": "no growth of Ru"}, "°C": [100, 150, 200, 250, 300, 350, 400], "Ru in a cycle": [0, 0, 0, 0, 0, 0, 0], "Ru from the precursor alone, with no sink for its carbon": [0, 0, 0, 0, 0, 0, 0], "Ru from the precursor alone, if its residues can form solids, and its carbon graphite, with no barrier": [0, 0, 0, 0, 0, 0, 0], "C left in broken ligands by its first dose": [0, 0, 0, 0, 0, 0, 0], "at_400_°C_where_the_cycles_give_no_growth": {"left_on_each_nm2": {"O*": 8.7}, "most_limiting_step": "RuCp2* → Ru(cyclo[CCHCHCHCH])(Cp)* + H*, in the dose and purge of RuCp2. Its barrier on the bare face is 0.53 eV. Made ten times faster both ways, it raises the growth a few cycles later from 0.00037 to 0.0037, the most of 19 tried that pile up no residue. Over the last 20 of 200 more cycles the mean growth is 0.0037 with that haste, and 0.00037 without."}}, "rev-vdW-DF2, if every adsorbate crowds every other": {"50 to 625 °C": "no growth of Ru, with solid C favoured", "650 °C": "self-limited growth, with solid C favoured"}}, "one_simulated_cycle": {"about": "Cycle 4 of rev-vdW-DF2's simulation at 350 °C, on each nm². Only the largest amounts are given.", "doses": [{"dose": "RuCp2", "gases_given_off_less_taken_up": {"H2(g)": 5.6, "CO(g)": 3.3, "RuCp2(g)": -2.0, "CO2(g)": 1.2, "H2O(g)": 0.85}, "left_after_its_purge": {"O*": 4.0, "CCHCHC*": 3.8, "C*": 0.78}}, {"dose": "H2O", "gases_given_off_less_taken_up": {"H2(g)": 42, "H2O(g)": -38, "CO2(g)": 16, "CO(g)": 0.019}, "left_after_its_purge": {"O*": 11}}]}, "simulated_window_up_to_400_°C": {"rev-vdW-DF2": "300 to 400 °C", "r²SCAN+rVV10": "325 to 400 °C", "optB88-vdW": "300 to 400 °C", "RPBE": "none", "agreement": "The functionals disagree on whether there is one.", "rev-vdW-DF2, if every adsorbate crowds every other": "none", "what the precursor's own deposition leaves of each window if its carbon can also become graphite with no barrier": {"rev-vdW-DF2": "300 °C", "r²SCAN+rVV10": "325 to 350 °C", "optB88-vdW": "300 °C"}, "caveat": "Within rev-vdW-DF2's window, a long dose of the precursor by itself favours solid C. It might go on decomposing on that solid, which the model can't show, so a real window may end far lower.", "solids_within_a_cycle": "At 350 °C rev-vdW-DF2 favours solid C after RuCp2, by 0.73 eV an atom; and RuO2 after H2O, by 0.13 eV an atom. The model keeps such atoms on top, for another dose to remove, so a real film may be less pure, or that solid."}}